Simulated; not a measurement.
{"formula": "Ti3FeNi2", "space_group": "P4/mmm", "property": "plasma frequency and Fermi velocity", "method": {"name": "r²SCAN", "program": "The DFT code and BoltzTraP2 26.3.1", "known_error": "In our tests on 28 metals, its plasma frequencies missed the measured ones by 13% in the median and were mostly too high, most of all in the magnets Fe and FeSn, at 1.7 and 2.6 times the measured."}, "notes": ["BoltzTraP2 interpolated the bands from 1496 irreducible k-points. The sums over the Fermi surface are at 300 K, without spin–orbit coupling. The plasma frequency is Drude's, unscreened. All electrons are taken to have one mean free path λ, which isn't calculated. Correlations that make electrons heavier are left out.", "These are the figures of the magnetic order that is given, and can change much with that order.", "The remaining notes are on the crystal's structure and ground state.", "r²SCAN puts the magnetic metals Cr, Fe and Co too low in energy beside many of their compounds, so one that has been made can seem unstable, most of all where that element is among its competing phases.", "r²SCAN can give a metal moments that are too large, or that the real one lacks, and can choose the wrong order."], "structure": {"cell": {"a": 2.944, "c": 9.217}, "sites": [["Ti", "1a", 0, 0, 0], ["Ti", "2g", 0, 0, 0.3396], ["Fe", "1d", 0.5, 0.5, 0.5], ["Ni", "2h", 0.5, 0.5, 0.1817]], "relaxed_in": "r²SCAN", "starting_structure": "a calculated one from the Alexandria database"}, "values": {"plasma_frequency_eV": 4.61, "rms_fermi_velocity_1e5_m_per_s": 3.64, "resistivity_times_mean_free_path_1e-16_ohm_m2": 8.94, "lowest_plasma_frequency_eV": 3.71, "highest_plasma_frequency_eV": 5.0, "resistivity_times_mean_free_path_along_best_axis_1e-16_ohm_m2": 7.65, "resistivity_times_mean_free_path_along_worst_axis_1e-16_ohm_m2": 13.5, "spin_polarisation_of_current_percent": -35}, "ground_state": {"method": "r²SCAN", "program": "dft", "energy_above_hull_meV_per_atom": 39, "magnetic_order": "ferrimagnetic"}, "notes_on_the_results": {"notes": ["The plasma frequency is 5.00 eV in the ab plane and 3.71 along c, with a root mean square of 4.61.", "The resistivity times λ is 7.65 × 10⁻¹⁶ Ω m² in the ab plane and 13.5 along c, with a harmonic mean of 8.94.", "The mean plasma frequency is 2.62 eV for the majority spin and 3.79 eV for the minority spin, which add in squares. In these sums the two spins have 0.36 and 0.46 states per eV and atom, with root-mean-square velocities of 3.13 and 4.00 × 10⁵ m/s. With one relaxation time, the current's spin polarisation is 35%, in favour of the minority spin."]}, "run_times": {"this_property": ["r²SCAN single point with band energies (6 atoms, 1,152 k-points, bands at 105 k-points, spin-polarised): 32 s on 4 vCPUs (AMD EPYC).", "r²SCAN single point with band energies, 7 runs (6 atoms, 1,152 k-points, spin-polarised): from 13 s (bands at 234 k-points) to 22 s (bands at 748 k-points) on 16 vCPUs (AMD EPYC), summing to 2.1 min.", "BoltzTraP2, band interpolation and Boltzmann transport, 4 runs (6 atoms, 12 bands): from 6 s (105 irreducible k-points) to 26 s (1,496 irreducible k-points) on 4 vCPUs (AMD EPYC), summing to 53 s.", "Together these used 39 vCPU-minutes."]}}